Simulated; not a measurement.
{"formula": "Sr3WN3", "space_group": "P6_3/m", "property": "relaxed structure and formation energy", "method": {"name": "r²SCAN", "program": "dft", "known_error": "On compounds other than oxides and halides in our tests, it missed measured formation enthalpies by 0.06 eV per atom and volumes by 1.6% on average. Its competing phases and elements may have used any of our builds. Put on one zero, their energies agreed within 0.13 meV per atom in nine of ten, but about one magnetic run in fifty ended in another state."}, "notes": ["A learned potential took the relaxation's first steps, and DFT finished it. No distortion of lower symmetry was looked for, except any that an order of spins or orbitals brings, so the crystal may be unstable against one.", "The values with spin–orbit coupling rest on a further run, with no atom moved. All the others leave it out.", "The hull is built from a list of measured and predicted phases of these elements, in the same method. Most of those were relaxed by a learned potential and then loosely by DFT, which in a few left the potential's cell as it was.", "In our tests the cohesive energies of 22 transition metals missed by 0.4 eV per atom on average, and a compound carries its elements' errors in proportion.", "The formation energy is relative to fcc Sr (ferromagnetic in r²SCAN, unlike the real metal; the moments lower that metal by about 8 meV per Sr atom), bcc W and N₂ molecules.", "Our list of phases has no other structure of this formula, so none was compared.", "The relaxed crystal is itself among the listed phases, one from the Materials Project."], "caution": "Some of these results are doubtful; see the notes after them.", "values": {"formation_energy_eV_per_atom": -0.975, "energy_above_hull_meV_per_atom": 39, "cohesive_energy_eV_per_atom": 4.94, "band_gap_eV": 0.0, "states_at_fermi_level_per_eV_per_atom": 0.12, "unenhanced_sommerfeld_coefficient_mJ_per_K2_per_mol_of_atoms": 0.28, "density_g_per_cm3": 5.56, "volume_Å3_per_atom": 20.83, "magnetic_order": "none", "formation_energy_with_spin_orbit_eV_per_atom": -0.969, "band_gap_with_spin_orbit_eV": 0.0, "states_at_fermi_level_with_spin_orbit_per_eV_per_atom": 0.12, "dimensions_of_bonding": 3, "is_polar": false, "nearest_neighbours_Å": {"W–N": 1.85, "Sr–N": 2.71}, "neighbours": {"Sr": "5 N at 2.71 to 3.03 Å", "W": "3 N at 1.85 Å [WN₃ trigonal plane]", "N": "1 W at 1.85 Å and 5 Sr at 2.71 to 3.03 Å"}, "shortest_distances_of_other_pairs_Å": {"Sr–W": 3.34, "Sr–Sr": 3.65}, "lowest_mixture_of_other_formulas": [{"formula": "Sr3WN4", "space_group": "C2/c", "share_of_atoms": 0.857, "formation_energy_eV_per_atom": -1.183, "structure_is_by_analogy": true}, {"formula": "Sr", "share_of_atoms": 0.107}, {"formula": "W", "share_of_atoms": 0.036}], "energy_above_that_mixture_meV_per_atom": 39}, "structure": {"cell": {"a": 7.945, "c": 5.336}, "sites": [["Sr", "6h", 0.35, 0.0952, 0.25], ["W", "2c", "1/3", "2/3", 0.25], ["N", "6h", 0.1159, 0.6953, 0.25]], "relaxed_in": "r²SCAN", "before_relaxation": {"source": "a calculated one from the Materials Project", "space_group": "P6_3/m", "cell": {"a": 7.952, "c": 5.345}, "sites": [["Sr", "6h", 0.35, 0.0958, 0.25], ["W", "2c", "1/3", "2/3", 0.25], ["N", "6h", 0.1161, 0.6967, 0.25]]}}, "notes_on_the_results": {"notes": ["The states at the Fermi level are averaged over about 0.1 eV. Its bands overlap so little that this average may be what gives it most of them, so they and the Sommerfeld coefficient are only rough.", "Through its 5 N, Sr shares edges with 6 Sr and 1 W, and corners with 8 Sr (Sr–N–Sr 85 to 173°) and 3 W. Through its 3 N, W shares edges with 3 Sr, and corners with 9 Sr.", "No lower state came from starting with parallel spins.", "It has no gap, as the valence and conduction bands overlap, by at least 0.15 eV.", "With spin–orbit coupling it has no gap, as the valence and conduction bands overlap by at least 0.14 eV. Without it there is none, as they overlap by at least 0.15 eV. The two overlaps come from different k-points, so a change in them needn't all be the coupling's.", "Its bands, in r²SCAN, touch or overlap only slightly, and that functional can close a real gap."]}, "run_times": {"relaxation_and_ground_state": ["The learned potential PET-MAD, first guess at the structure, which DFT may not use (14 atoms): 15 s on 4 vCPUs (AMD EPYC).", "r²SCAN single point, 6 runs (14 atoms): from 12 s (45 k-points, spin-polarised) to 36 s (175 k-points, spin-polarised, light settings) on 4 vCPUs, summing to 1.9 min.", "r²SCAN relaxation (14 atoms, 175 k-points, 5 steps): 20 s on 4 vCPUs (Intel Xeon Platinum 8488C).", "r²SCAN single point with band energies, 2 runs (14 atoms, 96 k-points): 6 s (bands at 18 k-points) and 49 s (bands at 84 k-points) on 4 vCPUs.", "r²SCAN single point with band energies (14 atoms, 96 k-points, bands at 326 k-points): 17 s on 16 vCPUs (Intel Xeon).", "r²SCAN single point with density of states (14 atoms, 96 k-points, 768-point k-mesh for the density of states): 19 s on 4 vCPUs (Intel Xeon 6975P-C).", "r²SCAN+SOC single point with density of states (14 atoms, 96 k-points, 768-point k-mesh for the density of states): 17 s on 16 vCPUs (AMD EPYC).", "r²SCAN+SOC single point with band energies (14 atoms, 96 k-points, bands at 9 k-points): 80 s on 4 vCPUs (Intel Xeon Platinum 8488C).", "Together these used 29 vCPU-minutes."]}}